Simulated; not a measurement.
{"formula": "Ba2PaNpO6", "space_group": "Fm-3m", "property": "relaxed structure and formation energy", "method": {"name": "r²SCAN", "program": "dft", "known_error": "On compounds of Pa to Cm in our tests, with or without rVV10, it missed over 50 measured formation enthalpies by 0.07 to 0.08 eV per atom and 147 volumes by 2.2% on average."}, "notes": ["A learned potential took the relaxation's first steps, and DFT finished it. No distortion of lower symmetry was looked for, except any that an order of spins or orbitals brings, so the crystal may be unstable against one.", "The values with spin–orbit coupling rest on a further run, with no atom moved and the spins started along c. All the others leave it out. With Pa to Cm we haven't tested the coupling's effect on the formation energy against measurement, and it can differ much between functionals and between programs.", "The hull is built from a list of measured and predicted phases of these elements, in the same method. Most of those were relaxed by a learned potential and then loosely by DFT, which in a few left the potential's cell as it was.", "In our tests the cohesive energies of Th to Cm missed by up to 1 eV per atom.", "The formation energy is relative to bcc Ba, tetragonal Pa, α-Np and O₂ molecules.", "Our list of phases has no other structure of this formula, so none was compared.", "Few compounds of Pa have been made, so a missing competing phase is likelier than usual.", "A partly filled 5f shell has several states in r²SCAN, and a calculation can end in one that is up to 0.1 eV per atom above the lowest, with another gap and another ranking of the magnetic orders.", "The moments on protactinium and neptunium are the spins alone, without the orbital moment, which opposes the spin and is usually as large or larger. The real moments on protactinium and neptunium, and their order, may be quite different, or they may vanish.", "Protactinium and neptunium have no stable isotopes, so this crystal is radioactive.", "r²SCAN can give a metal moments that are too large, or that the real one lacks, and can choose the wrong order."], "caution": "Some of these results are doubtful; see the notes after them.", "values": {"formation_energy_eV_per_atom": -3.423, "energy_above_hull_meV_per_atom": 48, "cohesive_energy_eV_per_atom": 6.61, "band_gap_eV": 0.0, "states_at_fermi_level_per_eV_per_atom": 0.82, "unenhanced_sommerfeld_coefficient_mJ_per_K2_per_mol_of_atoms": 1.94, "density_g_per_cm3": 7.84, "volume_Å3_per_atom": 17.76, "magnetic_order": "ferromagnetic", "kind_of_order_is_decided_in_this_method": false, "net_moment_μB_per_formula_unit": 4.0, "formation_energy_with_spin_orbit_eV_per_atom": -3.425, "band_gap_with_spin_orbit_eV": 0.0, "states_at_fermi_level_with_spin_orbit_per_eV_per_atom": 0.7, "dimensions_of_bonding": 3, "is_polar": false, "nearest_neighbours_Å": {"Np–O": 2.23, "Pa–O": 2.23, "Ba–O": 3.15}, "neighbours": {"Ba": "12 O at 3.15 Å [BaO₁₂ cuboctahedron]", "Pa": "6 O at 2.23 Å [PaO₆ octahedron]", "Np": "6 O at 2.23 Å [NpO₆ octahedron]", "O": "1 Pa at 2.23 Å, 1 Np at 2.23 Å and 4 Ba at 3.15 Å"}, "shortest_distances_of_other_pairs_Å": {"Ba–Pa": 3.86, "Ba–Np": 3.86}, "lowest_mixture_of_other_formulas": [{"formula": "Ba5Pa3O12", "space_group": "P-62m", "share_of_atoms": 0.533, "formation_energy_eV_per_atom": -3.497, "structure_is_from": "Alexandria"}, {"formula": "BaNpO3", "space_group": "Pnma", "share_of_atoms": 0.333, "formation_energy_eV_per_atom": -3.433, "structure_is_by_analogy": true}, {"formula": "PaNpO4", "space_group": "P4/mmm", "share_of_atoms": 0.12, "formation_energy_eV_per_atom": -3.852, "structure_is_by_analogy": true}, {"formula": "Np", "share_of_atoms": 0.013}], "energy_above_that_mixture_meV_per_atom": 48}, "structure": {"cell": {"a": 8.922}, "sites": [["Ba", "8c", 0.25, 0.25, 0.25], ["Pa", "4a", 0, 0, 0], ["Np", "4b", 0.5, 0.5, 0.5], ["O", "24e", 0.25, 0, 0]], "relaxed_in": "r²SCAN", "before_relaxation": {"source": "a guess, made by putting other elements into another crystal's structure, and relaxing or resizing it with learned potentials", "space_group": "Fm-3m", "cell": {"a": 8.89}, "sites": [["Ba", "8c", 0.25, 0.25, 0.25], ["Pa", "4a", 0, 0, 0], ["Np", "4b", 0.5, 0.5, 0.5], ["O", "24e", 0.2469, 0, 0]]}}, "notes_on_the_results": {"notes": ["The states at the Fermi level are averaged over about 0.1 eV. Its bands overlap so little that this average may be what gives it most of them, so they and the Sommerfeld coefficient are only rough.", "Through its 12 O, Ba shares faces with 6 Ba, 4 Pa and 4 Np, and corners with 12 Ba. Through its 6 O, Pa shares faces with 8 Ba, and corners with 6 Np. Through its 6 O, Np shares faces with 8 Ba, and corners with 6 Pa.", "The relaxed crystal is itself among the listed phases, one built by analogy with a form of Ba₂PaPuO₆.", "The magnetic order is undecided, since the lowest states are too close to rank with confidence.", "Any gap is under 0.05 eV, as the valence and conduction bands touch or nearly do. They are at most 0.03 eV apart. r²SCAN puts the filled 5f levels of protactinium and neptunium too high and the empty ones too low, which can close a gap, and then makes its magnetic order unreliable. Such salts are usually insulators, so the real crystal may well have a gap."]}, "run_times": {"relaxation_and_ground_state": ["The learned potential PET-OMat, first guess at the structure, which DFT may not use (10 atoms): 8 s on 4 vCPUs (AMD EPYC).", "r²SCAN single point, 11 runs (10 atoms): from 16 s (6×6×6 k-mesh, light settings) to 58 s (8×8×8 k-mesh, spin-polarised) on 4 vCPUs (Intel Xeon), summing to 6.0 min.", "r²SCAN single point, 8 runs (spin-polarised): from 19 s (20 atoms, 108 k-points, light settings) to 16 min (40 atoms, 128 k-points) on 16 vCPUs, summing to 48 min.", "r²SCAN relaxation (10 atoms, 6×6×6 k-mesh, spin-polarised, 6 steps): 60 s on 16 vCPUs (Intel Xeon).", "r²SCAN single point with band energies (10 atoms, 8×8×8 k-mesh, bands at 68 k-points, spin-polarised): 29 s on 16 vCPUs (Intel Xeon).", "r²SCAN single point with band energies (10 atoms, 8×8×8 k-mesh, bands at 2 k-points, spin-polarised): 54 s on 4 vCPUs (Intel Xeon).", "r²SCAN single point with density of states (10 atoms, 5×5×5 k-mesh, 10×10×10 k-mesh for the density of states, spin-polarised): 38 s on 4 vCPUs (Intel Xeon).", "r²SCAN+SOC single point with density of states (10 atoms, 5×5×5 k-mesh, 10×10×10 k-mesh for the density of states): 2.1 min on 16 vCPUs (Intel Xeon).", "Together these used 14 vCPU-hours."]}}